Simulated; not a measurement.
{"material": "amorphous SiO₂/largely crystalline HfO₂ with an oxide layer of 50% Ag and 50% Ba", "family": "dipole layers between amorphous silica and largely crystalline hafnia", "design": {"dopant": "Ag", "codopant": "Ba", "share": 50}, "added_cations_1e14_per_cm2": {"Ag": 3.63, "Ba": 3.63}, "method": "Learned potentials made this structure. NEP89 quenched the two films, and PET-MAD relaxed them, and then, with every mass set to 25 u, melted the middle of the stack at 5000 K, held it at 3200 K for 4.5 ps, cooled it to 1400 K in 9 ps and then to 100 K, and relaxed it. r²SCAN at 500 eV (PAW, Γ point, dipole correction) then relaxed it for up to 12 steps, towards 0.12 eV/Å. Atoms tagged 0 stayed where the potentials put them, and those tagged 2 moved as one body. The undoped stacks' and crystalline oxides' values were calculated beforehand in the DFT code, with the same PAW files. A threshold shift is the vacuum step of a blank, which is the same stack with a layer of HfO₂, less this stack's.", "check_against_measurements": "This method missed its check: for six elements, differences between mean shifts were 0.32 V off, where 0.25 was allowed and predicting no change gives 0.44. That supports a large change's direction, and not its size. The other quantities are unchecked. No measured shift was compared for Ag. No measured shift was compared for Ba.", "limits": "There is no silicon channel, gate metal or fixed charge, and the layer was put at the interface by hand. The potentials have no explicit long-range electrostatics. PET-MAD's energies favour large dipoles more than r²SCAN's do, so it probably exaggerates differences between layers. The slab's free faces can set its gap. The melt's height is fixed by an assumed volume for each oxide, which the added thickness mostly repeats.", "note": "This is one small glass. Its step scatters from glass to glass by 0.6 to 1.2 V, depending on the layer, so only the mean of many is a prediction. A state's shares are as the DFT code divides it among the atoms, and another division would give other shares.", "zero_of_the_shifts": "The blank only adds HfO₂ to HfO₂, which should shift nothing, yet its vacuum step lies 0.26 ± 0.05 V from that of the stack with no layer, for an unknown cause. So the zero of these shifts is unsure by about that much, and those from the blank were mostly more negative than the measured ones.", "threshold_shift_of_all_cells_V": {"mean": -1.157, "standard_error": 0.089, "cells": 121, "mean_from_the_stack_with_no_layer": -0.899}, "r2SCAN": {"vacuum_step_hafnia_less_silica_eV": -1.306, "slab_gap_eV": 2.684, "highest_filled_state_shares": {"O": 0.49, "Si": 0.0, "Hf": 0.03, "Ba": 0.01, "Ag": 0.47}, "lowest_empty_state_shares": {"O": 0.4, "Si": 0.02, "Hf": 0.03, "Ba": 0.13, "Ag": 0.42}, "threshold_shift_V": -0.286, "largest_force_left_eV_per_angstrom": 0.116, "dopants": {"Ag": {"effective_coordination_number": 2.56, "oxygen_bond_angstrom": 2.215, "share_of_its_oxygens_on_Si": 0.5, "share_of_its_oxygens_on_Hf": 0.7}, "Ba": {"effective_coordination_number": 4.62, "oxygen_bond_angstrom": 2.648, "share_of_its_oxygens_on_Si": 0.41, "share_of_its_oxygens_on_Hf": 0.59}}, "Si_O_Si_bridges": 43, "oxygens_on_one_Si": 10, "O_O_bonds": 0}, "structure_from_the_learned_potentials": {"cell_angstrom": [10.5, 10.5, 29.0], "elements": "O O O Si O O Si O O Si Si Si O O Si Si O Si O Si O Si Si Si O O Si O Si O O O Si Si O O Si O O Si O O Si O O O O O O O O O O Si O Si Si O O Si O O O O O O O O Si O O O O O O O Hf Hf Hf Hf Hf Hf O Hf O Hf O O O O Hf O Hf O O O Hf O O Hf O O O O O O Hf Hf O O O O Hf Hf O O O O O O O O O O Hf O O O O O Hf Hf Hf Hf O Hf O Hf O O O O O Hf Ba Ag Ba O Ag Ag O Ba Ag O Ba O O O", "tags": "10010000100000111011110111110010001010000100001011110011000110000111010121122221211111121222112222112211111121212121211121222121221122221212122111111111111111", "positions_angstrom": [[0.835, 8.656, 11.661], [1.394, 6.51, 7.37], [8.62, 4.161, 5.113], [1.552, 4.63, 12.252], [8.257, 10.079, 8.652], [5.277, 7.773, 5.584], [3.845, 8.242, 6.152], [9.301, 0.424, 6.551], [5.433, 8.751, 9.597], [4.896, 7.31, 8.863], [1.675, 0.043, 8.738], [8.517, 4.153, 8.241], [9.757, 8.275, 7.284], [2.667, 0.768, 7.701], [6.928, 9.632, 9.729], [7.729, 3.042, 10.447], [5.094, 4.783, 12.176], [6.628, 7.547, 6.438], [4.552, 6.086, 9.804], [1.42, 10.17, 11.725], [4.159, 1.944, 9.884], [7.957, 8.345, 12.26], [4.367, 3.67, 6.155], [5.159, 8.065, 13.041], [9.124, 7.189, 12.042], [0.782, 3.318, 11.684], [10.112, 2.236, 12.074], [1.987, 4.517, 13.808], [2.022, 5.938, 5.987], [6.277, 7.185, 8.005], [8.984, 2.127, 10.898], [3.202, 4.806, 6.021], [3.911, 0.792, 6.691], [8.727, 9.536, 7.202], [6.574, 2.691, 9.381], [3.847, 7.892, 7.756], [0.061, 7.268, 11.252], [3.892, 2.138, 5.733], [4.679, 3.568, 7.745], [0.535, 7.675, 8.091], [0.061, 2.708, 6.281], [7.079, 3.347, 11.908], [7.195, 4.681, 5.783], [7.486, 8.92, 6.37], [1.434, 8.998, 8.334], [0.747, 5.16, 5.271], [0.657, 5.978, 12.031], [3.81, 9.864, 5.91], [0.086, 7.16, 9.617], [7.77, 8.69, 10.703], [5.246, 9.575, 12.559], [4.811, 2.029, 12.598], [7.202, 4.192, 7.321], [10.064, 4.243, 5.932], [0.284, 0.74, 12.094], [4.124, 5.75, 11.346], [5.148, 2.332, 8.673], [7.341, 6.294, 5.722], [0.371, 0.977, 8.537], [5.675, 3.375, 12.75], [2.187, 0.026, 10.28], [2.702, 7.331, 5.398], [9.688, 4.899, 7.384], [8.979, 2.593, 8.357], [5.714, 4.137, 5.305], [2.764, 4.934, 11.213], [6.082, 3.591, 14.282], [8.292, 4.487, 9.815], [9.943, 1.676, 7.406], [4.093, 7.169, 12.128], [5.21, 1.019, 7.686], [2.75, 10.383, 12.605], [9.969, 0.845, 23.887], [6.248, 2.099, 19.27], [10.008, 4.037, 20.034], [1.22, 3.238, 21.871], [2.972, 4.655, 22.353], [1.22, 1.993, 23.459], [8.225, 7.237, 23.462], [6.612, 5.648, 18.29], [6.472, 4.656, 22.352], [8.095, 3.075, 19.661], [0.939, 1.574, 18.653], [8.18, 8.552, 19.657], [6.59, 6.408, 16.435], [2.719, 0.521, 18.127], [1.026, 6.827, 18.764], [8.231, 8.487, 21.88], [3.171, 7.349, 19.909], [1.221, 5.766, 22.072], [9.972, 9.901, 22.365], [1.223, 8.487, 21.879], [1.353, 3.235, 19.626], [10.005, 9.346, 20.219], [9.975, 8.534, 23.842], [2.971, 8.536, 23.835], [8.221, 1.99, 23.457], [2.969, 3.288, 23.828], [1.204, 9.621, 18.037], [5.265, 8.001, 16.518], [9.97, 3.286, 23.833], [4.72, 0.517, 22.069], [9.656, 1.046, 16.223], [6.254, 9.622, 16.218], [8.175, 6.67, 19.135], [2.958, 4.503, 20.247], [4.622, 8.756, 19.729], [2.893, 5.903, 18.512], [4.723, 5.77, 22.064], [1.68, 4.331, 17.952], [6.468, 3.287, 23.823], [4.113, 9.497, 17.9], [2.969, 9.904, 22.362], [9.904, 0.296, 17.95], [2.976, 6.093, 23.881], [6.473, 9.534, 20.226], [8.223, 0.514, 22.073], [5.579, 7.417, 18.613], [6.681, 7.407, 12.829], [3.295, 2.055, 19.327], [2.97, 0.847, 23.884], [3.447, 6.686, 16.788], [1.219, 0.515, 22.074], [4.718, 3.243, 21.869], [6.47, 9.904, 22.361], [6.484, 4.533, 20.244], [6.472, 6.093, 23.88], [2.953, 1.43, 16.401], [8.227, 3.238, 21.871], [8.223, 5.766, 22.069], [4.482, 0.549, 11.327], [4.786, 3.293, 19.772], [4.719, 1.993, 23.453], [4.724, 7.24, 23.459], [9.972, 6.091, 23.885], [9.972, 4.653, 22.357], [8.378, 9.464, 13.254], [1.223, 7.238, 23.464], [4.719, 4.634, 18.22], [6.474, 8.535, 23.833], [2.894, 9.891, 20.203], [4.722, 8.492, 21.877], [6.468, 0.847, 23.882], [1.344, 8.496, 19.737], [7.61, 0.746, 14.655], [0.62, 2.169, 15.052], [8.147, 5.136, 13.644], [6.32, 0.406, 10.481], [6.382, 0.484, 17.859], [2.726, 6.469, 14.612], [7.918, 4.123, 17.955], [3.892, 3.749, 15.76], [2.855, 0.501, 14.586], [8.814, 1.359, 19.206], [9.934, 5.59, 17.465], [4.64, 7.854, 14.558], [8.635, 9.236, 17.907], [9.472, 2.716, 13.471]]}, "structure_after_r2SCAN": {"cell_angstrom": [10.5, 10.5, 29.0], "elements": "O O O Si O O Si O O Si Si Si O O Si Si O Si O Si O Si Si Si O O Si O Si O O O Si Si O O Si O O Si O O Si O O O O O O O O O O Si O Si Si O O Si O O O O O O O O Si O O O O O O O Hf Hf Hf Hf Hf Hf O Hf O Hf O O O O Hf O Hf O O O Hf O O Hf O O O O O O Hf Hf O O O O Hf Hf O O O O O O O O O O Hf O O O O O Hf Hf Hf Hf O Hf O Hf O O O O O Hf Ba Ag Ba O Ag Ag O Ba Ag O Ba O O O", "tags": "10010000100000111011110111110010001010000100001011110011000110000111010121122221211111121222112222112211111121212121211121222121221122221212122111111111111111", "positions_angstrom": [[0.688, 8.792, 11.611], [1.394, 6.51, 7.37], [8.62, 4.161, 5.113], [1.53, 4.705, 12.25], [8.257, 10.079, 8.652], [5.277, 7.773, 5.584], [3.845, 8.242, 6.152], [9.301, 0.424, 6.551], [5.484, 8.721, 9.617], [4.896, 7.31, 8.863], [1.675, 0.043, 8.738], [8.517, 4.153, 8.241], [9.757, 8.275, 7.284], [2.667, 0.768, 7.701], [6.939, 9.658, 9.751], [7.7, 3.091, 10.443], [5.089, 4.836, 12.289], [6.628, 7.547, 6.438], [4.54, 6.098, 9.828], [1.374, 10.256, 11.721], [4.131, 1.963, 9.865], [8.014, 8.227, 12.233], [4.367, 3.67, 6.155], [5.191, 8.065, 12.946], [9.123, 7.045, 11.899], [0.629, 3.517, 11.62], [10.052, 2.356, 12.047], [1.88, 4.483, 13.832], [2.022, 5.938, 5.987], [6.277, 7.185, 8.005], [8.936, 2.145, 10.885], [3.202, 4.806, 6.021], [3.911, 0.792, 6.691], [8.727, 9.536, 7.202], [6.562, 2.718, 9.373], [3.847, 7.892, 7.756], [0.093, 7.313, 11.231], [3.892, 2.138, 5.733], [4.679, 3.568, 7.745], [0.535, 7.675, 8.091], [0.061, 2.708, 6.281], [7.056, 3.42, 11.884], [7.195, 4.681, 5.783], [7.486, 8.92, 6.37], [1.434, 8.998, 8.334], [0.747, 5.16, 5.271], [0.89, 6.195, 12.087], [3.81, 9.864, 5.91], [0.134, 7.141, 9.607], [7.859, 8.838, 10.764], [5.226, 9.576, 12.474], [4.788, 2.083, 12.571], [7.202, 4.192, 7.321], [10.064, 4.243, 5.932], [0.303, 0.895, 12.102], [4.124, 5.742, 11.373], [5.148, 2.332, 8.673], [7.341, 6.294, 5.722], [0.371, 0.977, 8.537], [5.697, 3.392, 12.762], [2.172, 0.063, 10.28], [2.702, 7.331, 5.398], [9.688, 4.899, 7.384], [8.979, 2.593, 8.357], [5.714, 4.137, 5.305], [2.805, 4.846, 11.261], [6.15, 3.541, 14.289], [8.288, 4.513, 9.798], [9.943, 1.676, 7.406], [4.033, 7.172, 12.141], [5.21, 1.019, 7.686], [2.708, 10.408, 12.599], [10.558, 0.821, 23.736], [6.862, 2.063, 19.188], [10.594, 4.042, 19.903], [1.809, 3.215, 21.72], [3.561, 4.632, 22.201], [1.809, 1.969, 23.308], [8.814, 7.214, 23.311], [7.147, 5.611, 18.089], [7.061, 4.633, 22.2], [8.706, 3.1, 19.499], [1.544, 1.55, 18.511], [8.781, 8.578, 19.478], [7.032, 6.359, 16.215], [3.312, 0.469, 18.045], [1.573, 6.798, 18.665], [8.82, 8.463, 21.728], [3.694, 7.319, 19.847], [1.81, 5.742, 21.92], [10.561, 9.878, 22.214], [1.812, 8.464, 21.727], [1.932, 3.203, 19.498], [10.589, 9.348, 20.077], [10.564, 8.51, 23.69], [3.56, 8.512, 23.684], [8.81, 1.967, 23.306], [3.558, 3.264, 23.676], [1.764, 9.598, 17.893], [5.663, 7.96, 16.382], [10.559, 3.263, 23.681], [5.309, 0.494, 21.917], [10.345, 1.078, 15.974], [6.704, 9.553, 16.154], [8.689, 6.725, 18.869], [3.545, 4.473, 20.109], [5.184, 8.673, 19.595], [3.456, 5.881, 18.445], [5.312, 5.746, 21.912], [2.232, 4.31, 17.843], [7.058, 3.263, 23.672], [4.607, 9.358, 17.777], [3.558, 9.88, 22.21], [10.527, 0.337, 17.73], [3.565, 6.069, 23.729], [7.044, 9.472, 20.044], [8.812, 0.49, 21.921], [5.981, 7.262, 18.454], [6.66, 7.347, 12.644], [3.875, 2.028, 19.227], [3.56, 0.824, 23.732], [3.868, 6.596, 16.661], [1.808, 0.492, 21.923], [5.307, 3.22, 21.717], [7.06, 9.881, 22.209], [7.067, 4.537, 20.067], [7.062, 6.07, 23.728], [3.629, 1.296, 16.331], [8.816, 3.214, 21.719], [8.812, 5.743, 21.917], [4.447, 0.593, 11.317], [5.378, 3.257, 19.623], [5.308, 1.97, 23.302], [5.313, 7.216, 23.307], [10.561, 6.068, 23.733], [10.562, 4.63, 22.205], [8.504, 9.146, 13.391], [1.812, 7.215, 23.312], [5.271, 4.56, 18.055], [7.063, 8.512, 23.681], [3.486, 9.861, 20.064], [5.311, 8.468, 21.725], [7.058, 0.823, 23.73], [1.907, 8.48, 19.596], [8.061, 0.66, 14.622], [0.879, 2.587, 14.848], [8.063, 5.201, 13.882], [6.275, 0.44, 10.442], [6.865, 0.48, 17.742], [2.889, 6.462, 14.599], [8.514, 4.136, 17.77], [4.047, 3.694, 15.757], [3.038, 0.496, 14.559], [9.439, 1.424, 18.966], [10.532, 5.621, 17.251], [4.842, 7.873, 14.51], [9.211, 9.318, 17.742], [9.406, 2.803, 13.444]]}, "run_times": ["melt and quench of 2 cells with the learned potential PET-MAD, 64 runs (158 atoms): 1,926 to 5,491 s each on 4 vCPUs (AMD EPYC, Intel Xeon).", "r²SCAN relaxation, 122 runs (158 atoms): 113 to 1,238 s each on 16 vCPUs (AMD EPYC, Intel Xeon).", "HSE06 single point, 3 runs (158 atoms): 436 to 869 s each on 16 vCPUs (AMD EPYC, Intel Xeon)."]}